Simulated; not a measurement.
{"formula": "HfZn2Al3", "space_group": "Cmmm", "property": "plasma frequency and Fermi velocity", "method": {"name": "r²SCAN", "program": "The DFT code and BoltzTraP2 26.3.1", "known_error": "In our tests on 28 metals, its plasma frequencies missed the measured ones by 13% in the median and were mostly too high, most of all in the magnets Fe and FeSn, at 1.7 and 2.6 times the measured."}, "notes": ["BoltzTraP2 interpolated the bands from 904 irreducible k-points. The sums over the Fermi surface are at 300 K, without spin–orbit coupling. The plasma frequency is Drude's, unscreened. All electrons are taken to have one mean free path λ, which isn't calculated. Correlations that make electrons heavier are left out."], "structure": {"cell": {"a": 3.986, "b": 12.167, "c": 3.967}, "sites": [["Hf", "2a", 0, 0, 0], ["Zn", "4i", 0, 0.3284, 0], ["Al", "2c", 0.5, 0, 0.5], ["Al", "4j", 0, 0.1709, 0.5]], "relaxed_in": "r²SCAN", "starting_structure": "a calculated one from the Alexandria database"}, "values": {"plasma_frequency_eV": 4.91, "rms_fermi_velocity_1e5_m_per_s": 7.78, "resistivity_times_mean_free_path_1e-16_ohm_m2": 17.7, "lowest_plasma_frequency_eV": 4.48, "highest_plasma_frequency_eV": 5.56, "resistivity_times_mean_free_path_along_best_axis_1e-16_ohm_m2": 15.2, "resistivity_times_mean_free_path_along_worst_axis_1e-16_ohm_m2": 19.4}, "ground_state": {"method": "r²SCAN", "program": "dft", "energy_above_hull_meV_per_atom": 64, "magnetic_order": "none"}, "notes_on_the_results": {"notes": ["The plasma frequency is 5.56 eV along a, 4.63 along c and 4.48 along b, with a root mean square of 4.91. On their own k-mesh, these sums have 0.24 states per eV and atom at the Fermi level.", "The resistivity times λ is 15.2 × 10⁻¹⁶ Ω m² along a, 19.1 along c and 19.4 along b, with a harmonic mean of 17.7."]}, "run_times": {"this_property": ["r²SCAN single point with band energies, 3 runs (6 atoms, 480 k-points): from 12 s (bands at 136 k-points) to 17 s (bands at 320 k-points) on 4 vCPUs (AMD EPYC), summing to 44 s.", "r²SCAN single point with band energies, 2 runs (6 atoms, 480 k-points): 8 s (bands at 342 k-points) and 10 s (bands at 904 k-points) on 16 vCPUs (AMD EPYC).", "BoltzTraP2, band interpolation and Boltzmann transport, 3 runs (6 atoms, 4 bands): from 12 s (136 irreducible k-points) to 17 s (904 irreducible k-points) on 4 vCPUs (AMD EPYC), summing to 41 s.", "Together these used 10 vCPU-minutes."]}}